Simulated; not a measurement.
{"formula": "Ni5Ge", "space_group": "Cmme", "property": "magnetic moments under pressure", "method": {"name": "r²SCAN, from cells of slightly less and more volume with the shape and atoms relaxed, at 0 K", "program": "dft", "known_error": "In our tests of r²SCAN on three strongly magnetic metals, the net moment's fall with pressure was within 12% of the measured one in two of them, but three times too small in YFe₂, and in 29 crystals whose d ln m/d ln V was 1 or more, another meta-GGA found no magnetic order in half, and typically differed by a factor of two in the rest."}, "notes": ["The remaining notes are on the crystal's structure and ground state.", "r²SCAN can give a metal moments that are too large, or that the real one lacks, and can choose the wrong order."], "values": {"log_moment_slope_with_log_volume": 2.3, "hydrostatic_bulk_modulus_GPa": 209}, "structure": {"cell": {"a": 5, "b": 6.884, "c": 7.583}, "sites": [["Ni", "4a", 0.25, 0, 0], ["Ni", "4g", 0, 0.25, 0.1728], ["Ni", "4g", 0, 0.25, 0.4992], ["Ni", "8l", 0.25, 0, 0.3366], ["Ge", "4g", 0, 0.25, 0.8337]], "relaxed_in": "r²SCAN", "starting_structure": "a calculated one, made by putting other elements into a structure from the Materials Project or the Crystallography Open Database and relaxing it with the learned potential PET-OMat"}, "ground_state": {"method": "r²SCAN", "program": "dft", "energy_above_hull_meV_per_atom": 41, "magnetic_order": "antiferromagnetic"}, "notes_on_the_results": {"notes": ["With 2% less and more volume (steps of 0.02 in ln V), and the shape and atoms relaxed, in the same magnetic order, the pressure changes by +4.40 and −3.98 GPa, which is a bulk modulus of 209 GPa. Each 1% of volume changes a by 0.32%, b by 0.34% and c by 0.34%.", "The integral of the spin density's size, which is 0.41 μB per atom, changes by −4.60% when squeezed and by +4.59% when stretched, so d ln m/d ln V is 2.30."]}, "run_times": {"this_property": ["r²SCAN relaxation in a fixed cell, 8 runs (24 atoms, 384 k-points, spin-polarised): from 78 s (2 steps) to 3.6 min (3 steps) on 16 vCPUs, summing to 17 min."]}}